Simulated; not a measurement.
{"formula": "La3Si2", "space_group": "P4/mbm", "property": "relaxed structure and ground state", "method": {"name": "BLYP", "program": "dft", "in_general": "The crystal is relaxed with density functional theory in a plane-wave PAW code, using BLYP, a GGA functional, with spin. DFT starts from a learned potential's guess (PET-MAD or PET-OMat) where that lies near the starting structure, and from the starting structure too where the guess goes far. A few collinear magnetic orders are tried wherever a moment survives, and the relaxation keeps the starting symmetry unless such an order lowers it. All this is at 0 K, for perfectly ordered crystals, without zero-point energy, spin–orbit coupling, a Hubbard U or long-range dispersion forces."}, "values": {"volume_Å3_per_atom": 29.64, "density_g_per_cm3": 5.3, "formation_energy_eV_per_atom": -0.562, "band_gap_eV": 0.0, "magnetic_order": "none"}, "structure": {"cell": {"a": 8.069, "c": 4.552}, "sites": [["La", "2a", 0, 0, 0], ["La", "4h", 0.1764, 0.6764, 0.5], ["Si", "4g", 0.3912, 0.8912, 0]], "relaxed_in": "BLYP", "starting_structure": "a calculated one from the Materials Project", "before_relaxation": {"space_group": "P4/mbm", "cell": {"a": 7.956, "c": 4.459}, "sites": [["La", "2a", 0, 0, 0], ["La", "4h", 0.1759, 0.6759, 0.5], ["Si", "4g", 0.391, 0.891, 0]]}}, "notes_on_the_results": {"notes": ["Relaxed La₃Si₂: space group P4/mbm, 10 atoms in the primitive cell, 29.64 Å³ per atom, 5.30 g/cm³", "Neighbours: La1 has 4 Si at 3.28 Å and 8 La at 3.74 Å. La2 has 6 Si (4 at 3.28 and 2 at 3.35 Å) and 5 La (4 at 3.74 and 1 at 4.03 Å). Si has 1 Si at 2.48 Å and 8 La (6 at 3.28 and 2 at 3.35 Å).", "Formation energy: −0.562 eV per atom, from double hcp La (space group P6_3/mmc) and Si (space group Fd-3m).", "Magnetism: no moments. No lower state came from starting with parallel or opposed spins.", "Band gap (BLYP): none, so it is a metal. The density of states at the Fermi level, averaged over about 0.1 eV, is 1.30 per eV per atom."]}, "run_times": {"this_calculation": ["BLYP single point, 11 runs: from 9 s (10 atoms, 32 k-points, spin-polarised) to 35 s (10 atoms, 108 k-points, spin-polarised, light settings) on 4 vCPUs, summing to 3.8 min.", "BLYP single point (20 atoms, 54 k-points, spin-polarised, light settings): 12 s on 16 vCPUs (AMD EPYC).", "BLYP relaxation (10 atoms, 160 k-points, 5 steps): 17 s on 4 vCPUs (AMD EPYC).", "BLYP single point with band energies (10 atoms, 160 k-points, bands at 84 k-points): 18 s on 4 vCPUs (AMD EPYC).", "Together these used 21 vCPU-minutes."]}}